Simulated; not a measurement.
{"formula": "Tl2AgNpBr8", "space_group": "P2/m", "property": "band gap", "method": {"name": "HSE06, without phonons or spin–orbit coupling", "program": "dft", "known_error": "In our tests HSE06 left no gap in two magnets that are measured to have one of about 1 eV or more."}, "notes": ["The calculation keeps the crystal's symmetry, so it could miss a gap that needs orbitals or charges to order, or atoms to pair.", "The remaining notes are on the crystal's structure and ground state.", "A partly filled 5f shell has several states in r²SCAN, and a calculation can end in one that is up to 0.1 eV per atom above the lowest, with another gap and another ranking of the magnetic orders.", "The ground state's moments on neptunium are the spins alone, without the orbital moments that spin–orbit coupling brings. The real moments on neptunium, and their order, may be quite different, or they may vanish.", "Without a U, r²SCAN+rVV10 can turn an insulating oxide or halide with moments into a metal.", "r²SCAN+rVV10 can give a metal moments that are too large, or that the real one lacks, and can choose the wrong order."], "caution": "Some of these results are doubtful; see the notes after them.", "values": {"band_gap_eV": 0.0}, "structure": {"cell": {"a": 6.711, "b": 8.26, "c": 7.319, "beta": 91.55}, "sites": [["Tl", "2i", 0, 0.2314, 0], ["Ag", "1g", 0.5, 0, 0.5], ["Np", "1h", 0.5, 0.5, 0.5], ["Br", "2m", 0.291, 0, 0.1963], ["Br", "2n", 0.2912, 0.5, 0.1708], ["Br", "4o", 0.2519, 0.2616, 0.636]], "relaxed_in": "r²SCAN+rVV10", "starting_structure": "a calculated one from the Alexandria database"}, "ground_state": {"method": "r²SCAN+rVV10", "program": "dft", "energy_above_hull_meV_per_atom": 103, "band_gap_eV": 0.0, "band_gap_with_spin_orbit_eV": 0.0, "magnetic_order": "ferromagnetic", "kind_of_order_is_decided_in_this_method": false}, "notes_on_the_results": {"notes": ["Neither spin has a gap at the Fermi level in HSE06.", "HSE06's state is the lower of two that were found with the d or f orbitals filled differently, by 1 meV per atom.", "The remaining notes are on the crystal's structure and ground state.", "The crystal's relaxation moved far from the starting structure.", "The magnetic order is undecided, since the lowest states are too close to rank with confidence.", "The magnetic order is in doubt, since the runs that ranked the orders may have filled the orbitals differently.", "The ground state's Fermi level lies about 0.5 eV below a gap of about 0.4 eV, with 1 hole between them for every 12 atoms. r²SCAN puts the filled 5f levels of neptunium too high and the empty ones too low, which can close a gap, and then makes its magnetic order unreliable."]}, "run_times": {"this_property": ["HSE06 single point with band energies, 2 runs (12 atoms, 40 k-points, bands at 10 k-points, spin-polarised): 11 to 12 min each on 32 vCPUs (Intel Xeon).", "PBEsol+U single point, 4 runs (12 atoms, 8 k-points, spin-polarised): 24 s to 2.0 min each on 4 vCPUs (Intel Xeon), summing to 4.1 min.", "PBEsol+U search for the lowest filling of the orbitals (12 atoms, 8 k-points, spin-polarised, light settings): 5.2 min on 4 vCPUs (Intel Xeon).", "Together these used 13 vCPU-hours."]}}